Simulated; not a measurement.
{"formula": "SrMg3Ag2", "space_group": "C2/m", "property": "relaxed structure and formation energy", "method": {"name": "r²SCAN", "program": "dft", "known_error": "On alloys and other crystals with few anions or none in our tests, it missed measured formation enthalpies by 0.05 eV per atom and volumes by 1.5% on average. Its competing phases and elements may have used any of our builds. Put on one zero, their energies agreed within 0.13 meV per atom in nine of ten, but about one magnetic run in fifty ended in another state."}, "notes": ["A learned potential took the relaxation's first steps, and DFT finished it. No distortion of lower symmetry was looked for, except any that an order of spins or orbitals brings, so the crystal may be unstable against one.", "The hull is built from a list of measured and predicted phases of these elements, in the same method. Most of those were relaxed by a learned potential and then loosely by DFT, which in a few left the potential's cell as it was.", "In our tests the cohesive energies of 22 transition metals missed by 0.4 eV per atom on average, and a compound carries its elements' errors in proportion.", "The states at the Fermi level are averaged over about 0.1 eV.", "A label such as Mg1 counts that element's sites, in the structure's order.", "The formation energy is relative to fcc Sr (ferromagnetic in r²SCAN, unlike the real metal; the moments lower that metal by about 8 meV per Sr atom), hcp Mg and fcc Ag."], "values": {"formation_energy_eV_per_atom": -0.17, "energy_above_hull_meV_per_atom": 41, "cohesive_energy_eV_per_atom": 2.28, "band_gap_eV": 0.0, "states_at_fermi_level_per_eV_per_atom": 0.42, "unenhanced_sommerfeld_coefficient_mJ_per_K2_per_mol_of_atoms": 1.0, "density_g_per_cm3": 4.18, "volume_Å3_per_atom": 24.92, "magnetic_order": "none", "dimensions_of_bonding": 3, "is_polar": false, "nearest_neighbours_Å": {"Ag–Ag": 2.7, "Mg–Ag": 2.76, "Sr–Ag": 3.47}, "neighbours": {"Sr": "7 Ag at 3.47 to 3.76 Å and 8 Mg at 3.70 to 3.87 Å", "Mg1": "3 Ag (1 at 2.77 and 2 at 2.79 Å), 7 Mg at 3.10 to 3.36 Å and 2 Sr at 3.70 and 3.81 Å [1 more Ag at 3.70 Å]", "Mg2": "4 Ag (1 at 2.77, 1 at 2.80 and 2 at 2.99 Å), 5 Mg (1 at 3.00, 2 at 3.04 and 2 at 3.18 Å) and 3 Sr (2 at 3.85 and 1 at 3.87 Å)", "Mg3": "3 Ag (1 at 2.76 and 2 at 2.79 Å), 6 Mg at 3.00 to 3.38 Å and 3 Sr (2 at 3.82 and 1 at 3.85 Å)", "Ag1": "6 Mg at 2.77 to 2.99 Å and 3 Sr (2 at 3.47 and 1 at 3.76 Å) [1 more Mg at 3.70 Å]", "Ag2": "1 Ag at 2.70 Å, 4 Mg (1 at 2.76, 1 at 2.77 and 2 at 2.79 Å) and 4 Sr (2 at 3.50 and 2 at 3.53 Å)"}, "lowest_mixture_of_other_formulas": [{"formula": "SrMg4Ag2", "space_group": "P4_2/mnm", "share_of_atoms": 0.778, "formation_energy_eV_per_atom": -0.2, "structure_is_from": "Alexandria"}, {"formula": "MgAg", "space_group": "Pm-3m", "share_of_atoms": 0.111, "formation_energy_eV_per_atom": -0.212, "structure_is_by_analogy": true}, {"formula": "SrAg", "space_group": "Pnma", "share_of_atoms": 0.111, "formation_energy_eV_per_atom": -0.29, "structure_is_from": "the Materials Project"}], "energy_above_that_mixture_meV_per_atom": 41}, "structure": {"cell": {"a": 16.847, "b": 4.556, "c": 8.702, "beta": 116.44}, "sites": [["Sr", "4i", 0.1493, 0, 0.069], ["Mg", "4i", 0.0386, 0, 0.367], ["Mg", "4i", 0.3164, 0, 0.5501], ["Mg", "4i", 0.4042, 0, 0.3171], ["Ag", "4i", 0.1902, 0, 0.6776], ["Ag", "4i", 0.4813, 0, 0.832]], "relaxed_in": "r²SCAN", "before_relaxation": {"source": "a calculated one from the Alexandria database", "space_group": "C2/m", "cell": {"a": 17.041, "b": 4.571, "c": 8.738, "beta": 116.64}, "sites": [["Sr", "4i", 0.1486, 0, 0.067], ["Mg", "4i", 0.0404, 0, 0.3705], ["Mg", "4i", 0.3154, 0, 0.5478], ["Mg", "4i", 0.4034, 0, 0.315], ["Ag", "4i", 0.1931, 0, 0.6831], ["Ag", "4i", 0.4808, 0, 0.8296]]}}, "notes_on_the_results": {"notes": ["Another structure of this formula, one from Alexandria in space group P6/mmm, lies 41 meV per atom below the crystal. That structure has a formation energy of −0.211 eV per atom and 24.2 Å³ per atom, and is listed with 18 atoms in its primitive cell. On its own mesh of k-points, that structure's gap is zero in r²SCAN.", "No lower state came from starting with parallel spins."]}, "run_times": {"relaxation_and_ground_state": ["The learned potential PET-MAD, first guess at the structure, which DFT may not use (12 atoms): 12 s on 4 vCPUs (AMD EPYC).", "r²SCAN single point, 2 runs (12 atoms): 9 s (120 k-points, light settings) and 15 s (36 k-points, spin-polarised) on 4 vCPUs (AMD EPYC).", "r²SCAN single point, 3 runs (12 atoms): from 7 s (120 k-points, spin-polarised, light settings) to 22 s (324 k-points) on 16 vCPUs, summing to 44 s.", "r²SCAN relaxation, 2 runs (12 atoms): 11 s (135 k-points, 5 steps) and 42 s (324 k-points, 4 steps) on 16 vCPUs.", "r²SCAN single point with band energies (12 atoms, 200 k-points, bands at 214 k-points): 14 s on 16 vCPUs (Intel Xeon).", "Together these used 32 vCPU-minutes."]}}